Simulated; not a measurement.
{"formula": "Ru2ZnSb", "space_group": "Fm-3m", "property": "optical response and colour of a metal", "method": {"name": "r²SCAN", "program": "dft", "known_error": "In our tests on 21 metals, its reflectance near 633 nm missed the measured one by 4 percentage points in the median, but by 19 to 28 in copper, TiN and AuAl₂, and in an earlier test by 38 in VN."}, "notes": ["The spectrum is that of independent particles, without local fields or spin–orbit coupling. The free electrons' damping isn't calculated, but taken as 0.1 eV. The transitions between bands are smeared by 0.1 eV, and their lifetimes, which would smooth peaks and dips, are left out.", "A reflectance is a flat surface's at normal incidence, and the colour is that of its mirror reflection in daylight. They and ε are means over polarisations. The film is free-standing and has that mean ε, and the sunlight is AM1.5G. The sphere is far smaller than the wavelength, and a value for a range is a mean over photon energy. The dip is the lowest clear local minimum from 390 to 750 nm, and its place is only rough.", "The lowest plasmon is taken as the first energy at which ε₁ rises through zero with an ε₂ under 2, or under 5 if that zero is sharp. The strongest peak of energy loss can lie far higher."], "structure": {"cell": {"a": 6.185}, "sites": [["Ru", "8c", 0.25, 0.25, 0.25], ["Zn", "4a", 0, 0, 0], ["Sb", "4b", 0.5, 0.5, 0.5]], "relaxed_in": "r²SCAN", "starting_structure": "a calculated one from the Alexandria database"}, "values": {"unscreened_plasma_energy_of_free_electrons_eV": 6.21, "lowest_plasmon_eV": 4.42, "interband_onset_eV": null, "width_of_clear_window_above_plasmon_eV": 0.0, "reflectance_percent": {"450 nm": 48, "550 nm": 51, "633 nm": 44, "650 nm": 43}, "permittivity_at_633_nm": {"ε1": 9.7, "ε2": 15}, "dip_in_reflectance": {"wavelength_nm": 420, "reflectance_percent": 40}, "interband_ε2": {"0.5 eV": 20, "0.75 eV": 7.8, "1 eV": 4.0, "1.25 eV": 3.8, "1.5 eV": 5.5, "2 eV": 15, "3 eV": 12, "5 eV": 6.0}, "colour_CIELAB": {"L*": 76, "a*": -8, "b*": 2, "C*": 8}, "sunlight_absorbed_by_an_opaque_piece_percent": 45, "daylight_through_a_10_nm_film_percent": 23, "absorption_of_a_small_sphere_in_water_um2_per_um3": {"400 to 700 nm": 14, "700 to 1350 nm": 10}, "mean_interband_ε2_from_800_to_2500_nm": 6.6}, "ground_state": {"method": "r²SCAN", "program": "dft", "energy_above_hull_meV_per_atom": 50, "magnetic_order": "none"}, "notes_on_the_results": {"notes": ["The mean ε₁ first rises through zero at 1.43 eV, but with an ε₂ of 6.1 that is too damped to count as a plasmon. The lowest zero that is sharp, or has little loss, is the plasmon at 4.42 eV.", "Up to 8 eV, the mean ε₂ of the transitions between bands has local peaks of 22 at 2.3 eV, 14 at 3.8 eV and 12 at 6.0 eV. It is already over 1 at 0.3 eV, the lowest energy that is looked at, so no onset is given. It is over 1 at the plasmon, so no clear window, in which it would stay under 1, opens there.", "Between 0.5 and 5 eV, a small sphere of it in water absorbs with its most prominent peak at 4.35 eV, where its cross-section for each volume is 68 μm² per μm³ and ε is −0.81 + 5.5i. The sphere's plasmon needs ε₁ near −3.5 and a small ε₂."]}, "run_times": {"this_property": ["r²SCAN single point with independent-particle optics (4 atoms, 1,024 k-points, 59 bands, k·p interpolation between the k-points): 28 s on 4 vCPUs (AMD EPYC)."]}}